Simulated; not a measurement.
{"formula": "AgPbAsS3", "space_group": "P2_1/c", "property": "point defect", "of": {"defect": "Ag vacancy"}, "method": {"name": "r²SCAN supercell at one k-point, searched from several starting structures in PBEsol, corrected for its size, and set against HSE06's band edges", "program": "VASP 6.6.1, with our DFT code for the band edges and the permittivity, and pydefect 0.10.1 for the correction"}, "notes": ["Charges from +3 to −1 were calculated, in a supercell of 48 atoms whose images lie 9.6 Å apart. There, at one mean-value k-point, away from Γ, VASP relaxed 13 defect structures with PBEsol, and then, with r²SCAN, the best at each charge that the defect held. A relaxation stops, often at its first step in the second functional, once it is predicted to gain under 4 meV more in the first or 8 meV in the second, and that gain is counted. One that runs out of steps may have up to 50 meV left. The size correction (after Kumagai and Oba) uses a static permittivity of 19 to 32 by axis.", "The band edges are HSE06's, by our DFT code, 2.1 eV apart. Aligned by the mean electrostatic potential, HSE06's valence-band top lies 0.37 eV below r²SCAN's, and its conduction-band bottom 0.14 eV above r²SCAN's, whose gap is 1.58 eV with the supercell's settings. These values leave out spin–orbit coupling, which narrows the ground state's gap by 0.20 eV. Unless it is said below, a deep level stays put while those edges move, so its depth changes by that edge's shift.", "The remaining notes are on the crystal's structure and ground state.", "r²SCAN puts Cu's and Ag's filled d levels too high, so such a compound's gap is typically 0.6 to 1.1 eV too narrow, and can close.", "With spin–orbit coupling a gap in r²SCAN is usually too narrow, so it needn't be nearer the real one than the gap without."], "caution": "Some of these results are doubtful; see the notes after them.", "values": {"stable_charges": null, "transition_levels": null, "formation_energy_with_fermi_level_at_valence_band_top_eV": null, "formation_energy_with_fermi_level_in_mid_gap_eV": null}, "structure": {"cell": {"a": 6.045, "b": 12.667, "c": 7.417, "beta": 90.12}, "sites": [["Ag", "4e", 0.1931, 0.2367, 0.3909], ["Pb", "4e", 0.2581, 0.5877, 0.3393], ["As", "4e", 0.2729, 0.5937, 0.8488], ["S", "4e", 0.0958, 0.1277, 0.6556], ["S", "4e", 0.2794, 0.0497, 0.1636], ["S", "4e", 0.381, 0.7159, 0.6434]], "relaxed_in": "r²SCAN", "starting_structure": "a measured one from the Crystallography Open Database"}, "ground_state": {"method": "r²SCAN", "program": "our DFT code", "energy_above_hull_meV_per_atom": 0, "magnetic_order": "none"}, "notes_on_the_results": {"notes": ["The defect's levels aren't settled, since at a charge of +3 the whole cell rearranged. Started from the same rearrangement, the perfect supercell gains nothing that matters in PBEsol, so the rearrangement is the defect's own, and reaches too far for this cell.", "The study goes on without counting those runs of the defect, so none of the numbers below is settled. That leaves no calculated state at a charge of +3, though one there may be stable. It may lie far lower, so any formation energy below may be far too high, and any charge beyond those that were calculated is a guess. As the Fermi level rises through the gap, the defect's charge goes from +1 to −1. (+1/−1) isn't settled: at a charge of 0, the search for a trapped hole found only one that has at most a quarter of its orbital on any one atom, and whose depth this method can't give. Whatever that state's energy, the charges +1 and −1 cross 0.22 eV above the valence-band top and 1.87 eV below the conduction-band bottom, so the acceptor level is at least that deep. The charge of +1 may not be stable at all, since the state at a charge of 0 may lie lower.", "At a charge of −1, its 4 nearest S (at first 2.47 to 2.96 Å away) move by up to 0.1 Å outwards and 0.1 Å inwards. At a charge of +1, its 4 nearest S (at first 2.47 to 2.96 Å away) move by up to 0.1 Å outwards and 0.3 Å inwards, and two S have formed a bond of 2.12 Å.", "Formation energy, not settled: 0.15 eV with the Fermi level in mid-gap (0.75 eV at the valence-band top and −0.90 eV at the conduction-band bottom), under the conditions of growth that favour the defect most, with a chemical potential, counted from the element at 0 K, of −0.28 eV for Ag, in equilibrium with elemental S and solid Pb₂As₂S₅ from the Materials Project. Under the conditions that favour it least, it costs 0.21 eV more. Where the energy is below zero, the defect would form until it had moved the Fermi level.", "At a charge of +3 and +1 at least one starting structure didn't settle, or rearranged the whole cell, and is left out.", "These further numbers aren't settled. A state at a charge of +3 isn't counted, since the whole cell rearranged. If it is counted, then by r²SCAN's own states, at +3, +2, +1 and −1, the uncounted state at a charge of +3 misses being stable by 0.52 eV. A carrier in a wide orbital is counted from its band edge there, and moves with it from r²SCAN to HSE06. The energy of a hole in a wide orbital depends on the cell. At its one k-point, the perfect crystal's highest filled level lies 0.18 eV below the valence-band top. At a charge of 0 the search for a trapped hole found one that is bound by 0.24 eV, but only 18% of it lies on its leading atom. The distortion that traps the hole costs 0.26 eV, so that its light would peak at 1.59 eV.", "The remaining notes are on the crystal's structure and ground state.", "The ground state's band edges weren't searched for again with spin–orbit coupling, so its gap with that may be too wide."], "on_the_method": {"known_error": "This sort of defect wasn't checked systematically, but donors' levels deeper than 0.1 eV were 0.4 eV from measured ones on average, and anion vacancies' 0.6 eV; formation energies were 0.5 eV off for Schottky and Frenkel pairs, nearly all in halides, and a like calculation of neutral oxygen vacancies was 0.8 eV off."}}, "run_times": {"this_property": ["Our DFT code, r²SCAN single point (24 atoms, 18 k-points): 18 s on 4 vCPUs (Intel Xeon).", "Our DFT code, HSE06 single point with band energies (24 atoms, 18 k-points, bands at 3 k-points): 1.7 min on 32 vCPUs (Intel Xeon).", "Our DFT code, r²SCAN single point with band energies (24 atoms, 32 k-points, bands at 4 k-points): 9 s on 16 vCPUs (Intel Xeon).", "Our DFT code, r²SCAN DFPT Γ-point phonons, permittivity and Born charges with their ground state (24 atoms, 36 k-points, further k-points of its own for the field's response): 3.0 min on 16 vCPUs (Intel Xeon).", "pydefect, finite-size charge corrections, 23 runs: 2 to 5 s each on 4 vCPUs, summing to 64 s.", "Its runs, timed or not, include those on the perfect crystal, and any on an element, but not those behind its hull of competing phases."]}}